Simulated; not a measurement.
{"formula": "Be", "space_group": "P6_3/mmc", "property": "the optical frequencies, with the atoms that move in each", "method": {"name": "lattice dynamics at Γ, starting from the crystal as relaxed in AM05", "program": "VASP 6.6.1", "run_in": "AM05", "as_run": ["VASP calculated the vibrations at Γ from displacements in AM05, for the relaxed crystal."], "in_general": "The harmonic frequencies at the zone centre of the primitive cell are calculated in the ground state's own method and magnetic order, for a metal or an insulator. They leave out the longitudinal shift, anharmonicity and the rest of the zone, so they can't show that a crystal is stable. Against 15 or more crystals' measurements, r²SCAN's and HSE06's highest frequency was typically 2 or 3% off, more if soft. Our DFT code gives the force constants, or VASP the forces on displaced atoms, from which our own scripts take them. The scripts impose the crystal's symmetry and the acoustic sum rule, and find the modes."}, "notes": ["VASP calculated the vibrations at Γ from displacements in AM05, for the relaxed crystal."], "values": {"lowest_optical_vibration_at_Γ_in_cm⁻¹": 473, "highest_vibration_at_Γ_without_the_longitudinal_shift_in_cm⁻¹": 711}, "structure": {"cell": {"a": 2.261, "c": 3.562}, "sites": [["Be", "2c", "1/3", "2/3", 0.25]], "relaxed_in": "AM05", "starting_structure": "a measured one from the Crystallography Open Database"}, "notes_on_the_results": {"notes": ["Optical vibrations at Γ in cm⁻¹: 473 (×2), 711.", "The root mean square of all the frequencies at Γ, with the three acoustic ones as zero, is 399 cm⁻¹."]}, "run_times": {"this_calculation": ["VASP, AM05 forces in one displaced cell for Γ phonons, 2 runs (2 atoms, 15,138 k-points): 17 to 38 s each on 16 vCPUs (AMD EPYC)."]}}